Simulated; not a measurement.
{"formula": "SrCd2Br6·8H2O", "space_group": "P2_12_12", "property": "refractive index and optical absorption", "method": {"name": "r²SCAN+rVV10 by independent particles, moved to HSE06's gap, without excitons, local fields, phonons or spin–orbit coupling", "program": "dft", "known_error": "In our tests on 54 crystals with direct gaps over 1.2 eV, it missed the refractive index measured below the gap by 3% on average, while Abbe numbers were about a quarter too high, and absorption near the edge was often only half the measured."}, "notes": ["Local fields would lower the index and the absorption most for light polarised perpendicular to its chains.", "The remaining notes are on the crystal's structure and ground state.", "The gap in r²SCAN+rVV10 is typically 20 to 30% too narrow, by our tests."], "caution": "Some of these results are doubtful; see the notes after them.", "structure": {"cell": {"a": 4.09, "b": 24.38, "c": 8.687}, "sites": [["Sr", "2a", 0, 0, 0.1904], ["Cd", "4c", -0.0163, 0.6967, 0.3562], ["O", "2a", 0, 0, 0.484], ["O", "2b", 0, 0.5, 0.01], ["O", "4c", -0.0039, 0.4387, 0.7048], ["O", "4c", 0.0129, 0.0887, 1.0159], ["O", "4c", 0.0016, 0.649, 0.8825], ["H", "4c", 0.0983, 0.973, 0.5524], ["H", "4c", -0.0328, 0.4357, 0.5939], ["H", "4c", 0.0213, 0.9102, 0.9052], ["H", "4c", -0.0011, 0.4007, 0.7445], ["H", "4c", 0.2037, 0.3609, 0.933], ["H", "4c", -0.0194, 0.4689, 0.08], ["H", "4c", 0.0053, 0.6887, 0.8699], ["H", "4c", 0.1932, 0.115, 1.037], ["Br", "4c", -0.032, 0.5854, 0.3089], ["Br", "4c", -0.0192, 0.8124, 0.4215], ["Br", "4c", -0.0143, 0.7848, 0.847]], "relaxed_in": "r²SCAN+rVV10", "starting_structure": "a measured one from the Crystallography Open Database"}, "values": {"refractive_index_at_long_wavelengths": 1.77, "electronic_permittivity": 3.13, "refractive_index_at_589_nm": 1.8, "refractive_index_at_589_nm_by_polarisation": {"along a": 1.81, "along b": 1.81, "along c": 1.8}, "birefringence_at_long_wavelengths": 0.005, "birefringence_at_589_nm": 0.005, "abbe_number": 32, "onset_of_direct_absorption_at_1_per_μm_eV": 4.57, "onset_above_band_gap_eV": 0.23, "onset_of_direct_absorption_at_10_per_μm_eV": 5.21, "direct_absorption_at_589_nm_per_μm": 0, "efficiency_of_an_ideal_solar_cell_0.5_μm_thick_by_direct_absorption_percent": 0.0}, "ground_state": {"method": "r²SCAN+rVV10", "program": "dft", "energy_above_hull_meV_per_atom": 0, "magnetic_order": "none"}, "notes_on_the_results": {"notes": ["Every transition is moved up by 0.72 eV, which makes the least direct gap 4.47 eV, as in HSE06. The band gap in HSE06 is 4.33 eV, and without phonons nothing is absorbed between the two.", "The transition across r²SCAN+rVV10's least direct gap, at Γ, is allowed: its Kane energy 2|p|²/m is 1.27 eV, as a mean over polarisations (3.2 along a, 0.61 along b and 0.00 along c). That is summed over the 3 transitions within about 0.03 eV of the lowest.", "Some polarisation reaches 1 per μm at 4.49 eV, and at 4.65 eV all of them do, a spread of 0.16 eV. By axis, it is first reached at 4.49 eV along a, 4.65 eV along b and 4.61 eV along c.", "Up to 11 eV, the mean ε₂, smoothed by 0.1 eV, has peaks of 2.3 at 6.7 eV, 3.8 at 7.8 eV and 3.6 at 10.4 eV.", "Spin–orbit coupling, which is left out, narrows the band gap by 0.09 eV, and may move the onsets by as much.", "The onsets share the error of HSE06's gap. In our tests on crystals other than halides to which it gave 4 to 6 eV, HSE06 missed 14 measured band gaps by 0.4 eV on average, nearly always too narrow, and 28 edges of absorption by as much, either way."]}, "run_times": {"this_property": ["HSE06 single point with band energies (66 atoms, 15 k-points, bands at 8 k-points): 79 s on 32 vCPUs (AMD EPYC).", "r²SCAN+rVV10 single point with independent-particle optics (66 atoms, 24 k-points, 12-point k-mesh for the optics, 354 bands, k·p interpolation between the k-points): 1.7 min on 16 vCPUs (AMD EPYC).", "r²SCAN+rVV10 single point with independent-particle optics (66 atoms, 24 k-points, 1 k-point for the optics, 120 empty bands): 60 s on 16 vCPUs (AMD EPYC).", "Together these used 85 vCPU-minutes."]}}